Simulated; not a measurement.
{"formula": "Ca2Ag3Au2", "space_group": "C2/m", "property": "plasma frequency and Fermi velocity", "method": {"name": "r²SCAN", "program": "The DFT code and BoltzTraP2 26.3.1", "known_error": "In our tests on 28 metals, its plasma frequencies missed the measured ones by 13% in the median and were mostly too high, most of all in the magnets Fe and FeSn, at 1.7 and 2.6 times the measured."}, "notes": ["BoltzTraP2 interpolated the bands from 988 irreducible k-points. The sums over the Fermi surface are at 300 K, without spin–orbit coupling. The plasma frequency is Drude's, unscreened. All electrons are taken to have one mean free path λ, which isn't calculated. Correlations that make electrons heavier are left out."], "values": {"plasma_frequency_eV": 5.02, "rms_fermi_velocity_1e5_m_per_s": 8.09, "resistivity_times_mean_free_path_1e-16_ohm_m2": 16.7, "lowest_plasma_frequency_eV": 4.8, "highest_plasma_frequency_eV": 5.31, "resistivity_times_mean_free_path_along_best_axis_1e-16_ohm_m2": 15.5, "resistivity_times_mean_free_path_along_worst_axis_1e-16_ohm_m2": 17.9}, "structure": {"cell": {"a": 10.273, "b": 4.106, "c": 7.267, "beta": 95.61}, "sites": [["Ca", "4i", 0.3816, 0, 0.6745], ["Ag", "2a", 0, 0, 0], ["Ag", "4i", 0.3096, 0, 0.1088], ["Au", "4i", 0.0953, 0, 0.6486]], "relaxed_in": "r²SCAN", "starting_structure": "a calculated one from the Alexandria database"}, "ground_state": {"method": "r²SCAN", "program": "dft", "energy_above_hull_meV_per_atom": 43, "magnetic_order": "none"}, "notes_on_the_results": {"notes": ["The plasma frequency is 5.31 eV at 24° from the normal to the ab plane, 4.94 at 9° from [10−1] and 4.80 along b, with a root mean square of 5.02. On their own k-mesh, these sums have 0.32 states per eV and atom at the Fermi level.", "The resistivity times λ is 15.5 × 10⁻¹⁶ Ω m² at 21° from [101], 16.9 along [10−1] and 17.9 along b, with a harmonic mean of 16.7.", "The remaining notes are on the crystal's structure and ground state.", "Another structure of this formula, one from Alexandria in space group C2/m too but with its atoms arranged differently, lies 21 meV per atom below the crystal."]}, "run_times": {"this_property": ["r²SCAN single point with band energies, 5 runs (7 atoms, 300 k-points): from 7 s (bands at 148 k-points) to 17 s (bands at 320 k-points) on 16 vCPUs, summing to 59 s.", "BoltzTraP2, band interpolation and Boltzmann transport, 3 runs (7 atoms): from 8 s (4 bands, 148 irreducible k-points) to 10 s (5 bands, 988 irreducible k-points) on 4 vCPUs (AMD EPYC), summing to 27 s.", "Together these used 18 vCPU-minutes."]}}